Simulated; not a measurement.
{"formula": "La6Si2Te3Se", "space_group": "C2/m", "property": "band gap", "method": {"name": "HSE06, without phonons or spin–orbit coupling, but for the values that name the coupling", "program": "dft", "known_error": "In our tests HSE06 closed several narrow gaps, of up to 0.3 eV, and an optical one of 0.75 eV. A zero can also be false where the real crystal has a lower symmetry."}, "notes": ["The calculation keeps the crystal's symmetry, so it could miss a gap that needs orbitals or charges to order, or atoms to pair."], "values": {"band_gap_eV": 0.0, "band_gap_with_spin_orbit_eV": 0.0}, "structure": {"cell": {"a": 19.644, "b": 4.446, "c": 9.038, "beta": 104.61}, "sites": [["La", "4i", 0.1645, 0, 0.6025], ["La", "4i", 0.1726, 0, 0.0688], ["La", "4i", 0.4914, 0, 0.2564], ["Si", "4i", 0.3348, 0, 0.1699], ["Te", "2a", 0, 0, 0], ["Te", "4i", 0.3357, 0, 0.666], ["Se", "2c", 0, 0, 0.5]], "relaxed_in": "r²SCAN+rVV10", "starting_structure": "a calculated one from the Alexandria database"}, "ground_state": {"method": "r²SCAN+rVV10", "program": "dft", "energy_above_hull_meV_per_atom": 10, "band_gap_eV": 0.0, "band_gap_with_spin_orbit_eV": 0.0, "magnetic_order": "none"}, "notes_on_the_results": {"notes": ["When HSE06 is made self-consistent with spin–orbit coupling, there is still no gap."]}, "run_times": {"this_property": ["HSE06 single point with band energies (12 atoms, 36 k-points, bands at 12 k-points): 56 s on 16 vCPUs (AMD EPYC).", "r²SCAN+SOC single point with band energies (12 atoms, 80 k-points, with a search for the band edges over many further k-points): 45 s on 16 vCPUs (AMD EPYC).", "HSE06+SOC single point with band energies (12 atoms, 36 k-points, bands at 3 k-points): 3.0 min on 32 vCPUs (AMD EPYC).", "r²SCAN single point (12 atoms, 24 k-points): 12 s on 4 vCPUs (AMD EPYC).", "r²SCAN single point (12 atoms, 270 k-points): 18 s on 16 vCPUs (AMD EPYC).", "r²SCAN single point with band energies (12 atoms, 135 k-points, bands at 196 k-points): 25 s on 16 vCPUs (AMD EPYC).", "Together these used 2.2 vCPU-hours."]}}